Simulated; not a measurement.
{"fragment": "NiCl2", "formula": "NiCl2", "face": "NiAl(100)", "about": "Part of a network of reactions for the thermal atomic layer deposition of NiAl on itself. The slab was cut from the crystal at rev-vdW-DF2's lattice (a = 2.881 Å), and is 8.6 Å thick, with its lowest 57% of atoms held and Al outermost. In rev-vdW-DF2 its surface energy is 26% above that of the lowest face that was tried, (110), at chemical potentials midway between those of the film's equilibria with its two neighbouring solids. In rev-vdW-DF2's tests of this slab with Cl, CO and an adatom, a finer k-mesh than the energies' moved an energy of adsorption by up to 0.02 eV (1.4%), a wider cell (where the site was the same) by 0.007 eV (0.4%), and more held layers by 0.03 eV (1.9%), where the percentages are of those energies' mean size.", "method": "Plane-wave PAW DFT. rev-vdW-DF2 made the structures and vibrations, from starts that learned potentials proposed, and r²SCAN+rVV10, optB88-vdW and RPBE are single points on those structures. optB88-vdW is close kin to rev-vdW-DF2, so their agreement shows little, and RPBE has no dispersion, so it binds large fragments too weakly. A star marks what is adsorbed. Each fragment is alone in its cell on a clean face, where a film that grows is crowded and rough. Energies are electronic, with no zero-point energy unless they say so. The slab is Al48Ni36, with its lowest 48 atoms held, in a cell of 1.00 nm² by 25 Å, with a dipole correction. Its k-mesh is 2×2 shifted for structures and 3×3 shifted for energies, which are extrapolated from a Gaussian smearing of 0.2 eV. Each energy had a search for lower electronic states. rev-vdW-DF2's also tested for a magnet, and the other methods have spin only where it found one. Free molecules and solids were relaxed in rev-vdW-DF2 too, in cells and meshes of their own, and each method has one cutoff for them and the slab. Atoms count as bonded within 1.22 times the sum of their covalent radii plus 0.1 Å, and hollows of different stacking aren't told apart. Wavenumbers are with the slab held still, so by the reduced mass the stretch of a bond to one of its atoms is too low, by up to about half where that atom is much the lighter.", "search": "The learned potential PET-MAD relaxed 112 starts, which were made by bringing the free molecule down onto the face, and as that could put its centre on the slab, 48 more that were docked. It then tried 64 changes to the lowest. Another learned potential relaxed 144 more starts. DFT relaxed 2 of the proposed structures.", "known_errors": ["Against 9 binding energies of H, O and small molecules on Ru, Rh and Ir, derived from measurements, the mean absolute error was 0.33 eV (29% of the mean size) in rev-vdW-DF2, 0.49 (43%) in r²SCAN+rVV10, 0.33 (29%) in optB88-vdW and 0.29 (25%) in RPBE. In rev-vdW-DF2, all of them were too strong. RPBE's error is mostly that of NH₃ and two alkanes, which it binds too weakly or not at all. In rev-vdW-DF2, 7 differences between them of over 0.2 eV (0.61 on average) were 25% off, and 100% had the right sign. So rev-vdW-DF2 missed our pass mark (0.2 eV and 25%, with differences under 50% off and 85% right in sign). Trends between faces are barely tested. No measured case had a halogen, a precursor or a large ligand, or was on Mo or a compound.", "In all 26 whole reactions that were checked against tabulated enthalpies (of metal halides, carbonyls and RuO₄), all four methods put the way from the gaseous precursor to the film too far uphill, by a mean 1.6 to 1.9 eV a molecule (47% to 57% of the mean size). Their spread doesn't show this error, and how it's shared among the steps is unknown.", "A random 75 early fragments were searched again, about three times as hard and from another seed. In rev-vdW-DF2 that found a state over 0.1 eV lower (3% of a mean formation energy) in 6 of them, by at most 0.8 eV. The larger ones among them had had about 50 to 65 starts on PET-MAD, where later ones have 112."], "first_starts_that_became_something_else_on_PET-MAD": {"NiCl* + Cl*": 21}, "adsorption_energy_eV": {"reaction": "NiCl2(g) → NiCl2*", "unpaired_electrons_in_the_gas": 2, "rev-vdW-DF2": -5.54, "r²SCAN+rVV10": -5.37, "optB88-vdW": -5.55, "RPBE": -4.45, "range": "1.10 eV, 21% of their mean size (0.18 eV without RPBE)", "signs": "agree"}, "formation_energy_eV": {"reaction": "Ni(solid) + 2 HCl(g) → NiCl2* + H2(g)", "rev-vdW-DF2": -4.11, "r²SCAN+rVV10": -4.3, "optB88-vdW": -4.28, "RPBE": -3.49, "range": "0.81 eV, 20% of their mean size (0.19 eV without RPBE)", "signs": "agree"}, "desorption": {"about": "Whole, by detailed balance with an ideal gas, assuming that every collision sticks with no barrier, on 15 sites a nm². It may react sooner. The adsorbate's atoms vibrate harmonically on a rigid slab, with imaginary modes and those under 50 cm⁻¹ raised to that, which understates the entropy of what is loosely bound.", "°C": [200, 300, 400], "rev-vdW-DF2_zero_point_change_on_adsorbing_eV": 0.03, "free_energy_of_adsorption_at_10_Pa_eV": {"rev-vdW-DF2": [-4.22, -3.95, -3.69], "r²SCAN+rVV10": [-4.05, -3.79, -3.52], "optB88-vdW": [-4.23, -3.96, -3.7], "RPBE": [-3.13, -2.86, -2.6]}, "log10_rate_constant_per_s": {"rev-vdW-DF2": [-41.1, -30.9, -23.8], "r²SCAN+rVV10": [-39.3, -29.5, -22.6], "optB88-vdW": [-41.2, -31.0, -23.9], "RPBE": [-29.5, -21.4, -15.7], "range": [11.7, 9.6, 8.2], "range_without_RPBE": [1.9, 1.5, 1.3]}}, "in_rev-vdW-DF2": {"bonded": "Ni to 4 Al and 1 Ni; Cl to 1 Al (×2)", "bonds_to_the_slab_Å": {"Ni1–Al(s)": [2.37, 2.37, 2.47, 2.47], "Ni1–Ni(s)": [2.74], "Cl2–Al(s)": [2.27], "Cl3–Al(s)": [2.27]}, "own_bonds_Å": {"Ni1–Cl2": 2.36, "Ni1–Cl3": 2.36}, "bader_charge_e": -2.51, "bader_charges_e": {"Ni1": -1.02, "Cl2": -0.75, "Cl3": -0.75}, "work_function_eV": {"clean": 4.22, "with_it": 4.67}, "d_band_centre_of_the_bonded_atoms_when_clean_eV": -1.98, "largest_move_of_a_slab_atom_Å": 0.11, "wavenumbers_cm-1": "65 90 106 145 162 166 201 263 277", "poses_and_their_eV_above_it_on_the_structures_mesh": [["Ni to 4 Al and 1 Ni; Cl to 1 Al (×2)", 0.0], ["Ni to 4 Al and 1 Ni; Cl to 1 Al (×2)", 0.12]], "structure_Å": "Ni1 0.00 0.00 1.35; Cl2 -2.03 -0.69 2.33; Cl3 -0.14 2.14 2.33; Ni(s) -0.11 0.07 -1.39; Al(s) -0.43 2.07 0.08; Al(s) 1.94 0.38 0.04; Al(s) -2.08 -0.40 0.08; Al(s) 0.39 -1.94 0.04"}, "run_times": ["a search for a fragment's poses with the learned potential PET-MAD (87 atoms): 1,008 s on 16 vCPUs (Intel Xeon).", "relaxations with a learned potential, and not DFT (87 atoms): 22 s on one shared H100.", "rev-vdW-DF2 relaxation of a slab, 3 runs (84 to 87 atoms): 53 to 200 s each on 16 vCPUs (Intel Xeon).", "rev-vdW-DF2 single point on a slab, with a search for lower electronic states, 3 runs (84 to 87 atoms): 25 to 592 s each on 16 vCPUs (AMD EPYC, Intel Xeon).", "r²SCAN+rVV10 single point on a slab, with a search for lower electronic states, 2 runs (84 to 87 atoms): 153 to 214 s each on 16 vCPUs (AMD EPYC, Intel Xeon).", "optB88-vdW single point on a slab, with a search for lower electronic states, 2 runs (84 to 87 atoms): 37 to 82 s each on 16 vCPUs (AMD EPYC, Intel Xeon).", "RPBE single point on a slab, with a search for lower electronic states, 2 runs (84 to 87 atoms): 58 to 62 s each on 16 vCPUs (Intel Xeon).", "rev-vdW-DF2 force constants of an adsorbate by finite differences in the DFT code (87 atoms): 365 s on 16 vCPUs (Intel Xeon)."]}